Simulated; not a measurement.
{"formula": "RbUO2(AsO4)", "space_group": "C2/c", "property": "relaxed structure and formation energy", "method": {"name": "r²SCAN", "program": "dft", "known_error": "On compounds of Pa to Cm in our tests, with or without rVV10, it missed over 50 measured formation enthalpies by 0.07 to 0.08 eV per atom and 147 volumes by 2.2% on average. Its competing phases and elements may have used any of our builds. Put on one zero, their energies agreed within 0.13 meV per atom in nine of ten, but about one magnetic run in fifty ended in another state."}, "notes": ["A learned potential took the relaxation's first steps, and DFT finished it. No distortion of lower symmetry was looked for, except any that an order of spins or orbitals brings, so the crystal may be unstable against one.", "The values with spin–orbit coupling rest on a further run, with no atom moved. All the others leave it out. With Pa to Cm we haven't tested the coupling's effect on the formation energy against measurement, and it can differ much between functionals and between programs.", "The hull is built from a list of measured and predicted phases of these elements, in the same method. Most of those were relaxed by a learned potential and then loosely by DFT, which in a few left the potential's cell as it was.", "In our tests the cohesive energies of Th to Cm missed by up to 1 eV per atom.", "A label such as O1 counts that element's sites, in the structure's order.", "The formation energy is relative to bcc Rb, α-U, black As (not its usual form) and O₂ molecules.", "Our list of phases has no other structure of this formula, so none was compared.", "Uranium has no stable isotope, so this crystal is radioactive.", "Where empty 5f levels set the gap, that in r²SCAN can be far narrower than a hybrid functional's, and we haven't tested it against measurement.", "With spin–orbit coupling a gap in r²SCAN is usually too narrow, so it needn't be nearer the real one than the gap without."], "values": {"formation_energy_eV_per_atom": -2.427, "energy_above_hull_meV_per_atom": 0, "cohesive_energy_eV_per_atom": 5.33, "band_gap_eV": 2.56, "gap_is_direct": true, "least_direct_gap_eV": 2.56, "density_g_per_cm3": 4.83, "volume_Å3_per_atom": 18.87, "magnetic_order": "none", "formation_energy_with_spin_orbit_eV_per_atom": -2.439, "band_gap_with_spin_orbit_eV": 2.29, "least_direct_gap_with_spin_orbit_eV": 2.29, "dimensions_of_bonding": 3, "is_polar": false, "nearest_neighbours_Å": {"As–O": 1.68, "U–O": 1.8, "Rb–O": 2.9}, "neighbours": {"Rb": "10 O at 2.90 to 3.29 Å", "U": "6 O (2 at 1.80, 2 at 2.26 and 2 at 2.29 Å, the nearest two 180° apart) [UO₆ octahedron, uneven bonds]", "As": "4 O (2 at 1.68 and 2 at 1.69 Å) [AsO₄ tetrahedron]", "O1": "1 U at 1.80 Å and 2 Rb at 2.90 and 3.11 Å", "O2": "1 As at 1.69 Å, 1 U at 2.29 Å and 2 Rb at 3.13 and 3.29 Å", "O3": "1 As at 1.68 Å, 1 U at 2.26 Å and 1 Rb at 2.94 Å"}, "shortest_distances_of_other_pairs_Å": {"Rb–U": 3.82}, "lowest_mixture_of_other_formulas": [{"formula": "Rb2UAs2O9", "space_group": "Pmmn", "share_of_atoms": 0.778, "formation_energy_eV_per_atom": -2.18, "structure_is_by_analogy": true}, {"formula": "UO3", "space_group": "I4/mmm", "share_of_atoms": 0.222, "formation_energy_eV_per_atom": -3.24, "structure_is_from": "our own calculations"}], "energy_above_that_mixture_meV_per_atom": -11}, "structure": {"cell": {"a": 7.228, "b": 9.391, "c": 10.122, "beta": 98.66}, "sites": [["Rb", "4e", 0, 0.0504, 0.25], ["U", "4c", 0.25, 0.25, 0], ["As", "4e", 0, 0.4707, 0.25], ["O", "8f", 0.0308, 0.1576, 0.9636], ["O", "8f", 0.1386, 0.3682, 0.1695], ["O", "8f", 0.1441, 0.4274, 0.857]], "relaxed_in": "r²SCAN", "before_relaxation": {"source": "a guess, made by putting other elements into another crystal's structure, and relaxing or resizing it with learned potentials", "space_group": "C2/c", "cell": {"a": 7.398, "b": 9.38, "c": 10.015, "beta": 97.33}, "sites": [["Rb", "4e", 0, 0.0494, 0.25], ["U", "4c", 0.25, 0.25, 0], ["As", "4e", 0, 0.4766, 0.25], ["O", "8f", 0.0349, 0.1557, 0.9669], ["O", "8f", 0.1329, 0.3731, 0.1642], ["O", "8f", 0.1456, 0.4211, 0.8528]]}}, "notes_on_the_results": {"notes": ["Through its 6 O, U shares corners with 4 As. Through its 4 O, As shares corners with 4 U. That count leaves out Rb.", "The relaxed crystal is itself among the listed phases, one built by analogy with a form of LiUAsO₆.", "No moments survive from a start with parallel spins.", "The band gap is direct, at the zone-boundary point k = (0, 1, 0). Here k is in the reciprocal axes of the conventional cell."]}, "run_times": {"relaxation_and_ground_state": ["The learned potential PET-OMat, first guess at the structure, which DFT may not use (18 atoms): 15 s on 4 vCPUs (Intel Xeon).", "r²SCAN single point, 2 runs (18 atoms): 20 s (24 k-points, spin-polarised) and 25 s (18 k-points) on 4 vCPUs (Intel Xeon).", "r²SCAN single point (18 atoms, 120 k-points): 5 s on 16 vCPUs (AMD EPYC).", "r²SCAN relaxation (18 atoms, 24 k-points, 11 steps): 42 s on 16 vCPUs (Intel Xeon).", "r²SCAN single point with band energies (18 atoms, 30 k-points, bands at 75 k-points): 18 s on 16 vCPUs (Intel Xeon).", "r²SCAN single point with band energies (18 atoms, 30 k-points, bands at 13 k-points): 13 s on 4 vCPUs (Intel Xeon).", "r²SCAN+SOC single point with band energies, 2 runs (18 atoms, 18 k-points): 6 s (bands at 10 k-points) and 8 s (with a search for the band edges over many further k-points) on 16 vCPUs (AMD EPYC).", "Together these used 26 vCPU-minutes."]}}